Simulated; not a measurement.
{"formula": "BaFeRuAs2", "space_group": "I-4m2", "property": "band gap", "method": {"name": "HSE06, without phonons or spin–orbit coupling", "program": "dft", "known_error": "In our tests HSE06 closed several narrow gaps, of up to 0.3 eV, and an optical one of 0.75 eV. A zero can also be false where the real crystal has a lower symmetry."}, "notes": ["The run keeps the crystal's symmetry, so it could miss a gap that needs orbitals or charges to order.", "The remaining notes are on the crystal's structure and ground state.", "r²SCAN puts the magnetic metals Cr, Fe and Co too low in energy beside many of their compounds, so one that has been made can seem unstable, most of all where that element is among its competing phases.", "r²SCAN can give a metal moments that are too large, or that the real one lacks, and can choose the wrong order."], "structure": {"cell": {"a": 4.024, "c": 13.074}, "sites": [["Ba", "2a", 0, 0, 0], ["Fe", "2c", 0, 0.5, 0.25], ["Ru", "2d", 0, 0.5, 0.75], ["As", "4e", 0, 0, 0.3538]], "relaxed_in": "r²SCAN", "starting_structure": "a calculated one from the Materials Project"}, "values": {"band_gap_eV": 0.0}, "ground_state": {"method": "r²SCAN", "program": "dft", "energy_above_hull_meV_per_atom": 58, "band_gap_eV": 0.0, "magnetic_order": "antiferromagnetic"}, "notes_on_the_results": {"notes": ["The valence and conduction bands overlap, by at least 0.67 eV."]}, "run_times": {"this_property": ["HSE06 single point with band energies (10 atoms, 90 k-points, bands at 10 k-points, spin-polarised): 6.3 min on 16 vCPUs (AMD EPYC).", "HSE06 single point (10 atoms, 90 k-points, spin-polarised): 4.1 min on 16 vCPUs (AMD EPYC).", "Together these used 2.8 vCPU-hours."]}}